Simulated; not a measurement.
{"material": "monolayer GeS on V(110)", "family": "contacts to monolayer semiconductors", "design": {"channel": "GeS", "contact": "V", "face": null}, "system": "monolayer GeS on V(110)", "channel": "GeS", "contact": "V", "contact_structure": "bcc", "contact_face": "(110)", "method": "One unstrained sheet on a slab of the contact, relaxed in r²SCAN+rVV10 by our DFT code, with 0.1 eV of Gaussian smearing, from a structure that the learned potential PET-MAD had chosen and relaxed. The Fermi level and the electrostatic potential are from r²SCAN+rVV10 single points in our DFT code. The work of separation is from r²SCAN+rVV10 single points on the whole and its two parts, in our DFT code. The free sheet's HSE06 band edges, from our DFT code, with corrections for spin–orbit coupling and the k-mesh from r²SCAN+rVV10 in VASP 6.6.1 (our patched build), are placed by the electrostatic potential at the sheet's innermost atoms. The values are the cells' weighted mean.", "check_against_measurements": {"summary": "Against published spectra of 18 monolayers on clean conductors (such as those of Bruix et al.), hole barriers were 0.20 eV off (root mean square, and 0.64 at worst), and the change from one channel to another 0.13 eV off, while three monolayer transistors' electron barriers (Xing et al. and Liu et al.) were 0.16 to 0.63 eV under the calculated ones. The change from one contact to another is much less sure: in those spectra it was 0.23 eV off, no better than predicting no change (0.20), and in devices, mostly of thicker flakes that were calculated as one sheet, it was 0.34 eV off against 0.42, a gain that rests on one laboratory's series, with only 5 of 14 large calculated changes measured at half their size or more. One more measured contact gave no result, as its relaxation didn't settle. A later comparison, with one spectrum each of MoSSe, WSSe, PtTe₂, phosphorene, arsenene and PbI₂ (such as that of Sakano et al.), was worse: their hole barriers were 0.38 eV off (0.73 for phosphorene), and a change of channel 0.41 eV, against 0.73 for predicting none. Beyond those, only the dichalcogenides of Mo and W, PtSe₂, InSe and GaSe were compared. The other properties, the metallic compounds and most of the other contacts weren't.", "properties": {"electron barrier": {"bar": "missed, with an error of 0.23 eV in a change of contact in spectra, against 0.20 for predicting no change, though it met the bar in devices and, over all the spectra, for a change of channel", "least_change_taken_as_resolved": "0.45 eV"}, "hole barrier": {"bar": "missed, with an error of 0.23 eV in a change of contact in spectra, against 0.20 for predicting no change, though it met the bar in devices and, over all the spectra, for a change of channel", "least_change_taken_as_resolved": "0.45 eV"}}, "failed": {"a barrier's change between two contacts, against spectra": "an error in a change of 0.23 eV, against a bar of 0.40 and 0.20 for predicting no change, though it beat that against devices"}}, "limits": "This is an ideal, clean and static contact to an undoped sheet, unlike a metal that is evaporated straight onto one. The free sheet's edges are moved rigidly, which leaves out the contact's screening of the gap and the mixing of their states. Barriers read from transistors can be far lower. Only pure Fe, Co and Ni have spin, and no charge density wave is looked for, though a contact's free top layer can relax into one. The sheet can shift one thin slab's work function by up to about 0.3 eV.", "caution": "Some of these results are doubtful; see the notes after them.", "definitions": "The electron barrier is the sheet's conduction edge less the Fermi level, and the hole barrier the Fermi level less its valence edge. The spacing is between the two facing planes of atoms. Each element of the sheet's lower face counts as a plane of its own, and the spacing is to the mean height of whichever lies lower. The work of separation parts the two without letting either relax.", "free_sheet": {"structure": "puckered", "lattice_A": [3.532, 4.607], "ionisation_energy_eV": 5.555, "electron_affinity_eV": 3.155}, "values": {"electron_barrier_eV": 1.201, "hole_barrier_eV": 1.198, "work_function_of_slab_underside_eV": 4.932, "vacuum_level_change_on_adding_sheet_eV": -0.34, "rigid_work_of_separation_J_per_m2": 5.226, "spacing_between_outer_planes_A": 1.734}, "cells": [{"contact_thickness": "5 planes", "contact_strains": [0.0118, -0.0005], "area_A2": 113.91, "weight": 0.5, "values": {"electron_barrier_eV": 1.004, "hole_barrier_eV": 1.396, "work_function_of_slab_underside_eV": 4.938, "vacuum_level_change_on_adding_sheet_eV": -0.643, "rigid_work_of_separation_J_per_m2": 5.077, "spacing_between_outer_planes_A": 1.762}, "largest_force_eV_per_A": 0.01, "structure_from_learned_potential": {"cell_A": [[3.532, 9.213, 0.0], [-10.597, 4.607, 0.0], [0.0, 0.0, 27.494]], "symbols": ["Ge", "Ge", "S", "S", "Ge", "Ge", "S", "S", "Ge", "Ge", "S", "S", "Ge", "Ge", "S", "S", "Ge", "Ge", "S", "S", "Ge", "Ge", "S", "S", "Ge", "Ge", "S", "S", "V", "V", "V", "V", "V", "V", "V", "V", "V", "V", "V", "V", "V", "V", "V", "V", "V", "V", "V", "V", "V", "V", "V", "V", "V", "V", "V", "V", "V", "V", "V", "V", "V", "V", "V", "V", "V", "V", "V", "V", "V", "V", "V", "V", "V", "V", "V", "V", "V", "V", "V", "V", "V", "V", "V", "V", "V", "V", "V", "V", "V", "V", "V", "V", "V", "V", "V", "V", "V", "V", "V", "V", "V", "V", "V", "V", "V", "V", "V", "V", "V", "V", "V", "V", "V", "V", "V", "V", "V", "V"], "positions_A": [[-5.682, 12.729, 17.263], [-2.933, 14.566, 19.652], [-3.953, 12.681, 20.494], [-3.478, 14.232, 16.915], [-3.927, 17.126, 17.259], [-2.633, 19.624, 19.604], [-4.171, 17.738, 19.432], [-2.149, 19.435, 17.173], [-0.766, 13.79, 17.219], [0.16, 16.517, 19.374], [-0.814, 13.539, 19.406], [1.441, 15.791, 16.91], [-1.333, 16.565, 17.319], [1.063, 20.268, 19.71], [-0.619, 18.585, 20.276], [0.968, 20.343, 17.144], [2.323, 8.276, 17.219], [4.699, 9.611, 19.307], [2.477, 8.753, 19.449], [4.057, 10.832, 17.014], [2.4, 12.744, 17.439], [4.527, 14.704, 19.464], [2.754, 13.224, 19.57], [4.45, 14.731, 17.024], [3.2, 17.8, 17.113], [4.094, 19.572, 19.821], [2.795, 17.64, 19.26], [4.307, 20.325, 17.495], [1.006, 9.812, 15.448], [1.302, 7.107, 15.373], [1.886, 4.493, 15.256], [-1.512, 10.19, 15.343], [-1.188, 7.652, 15.136], [-0.786, 5.086, 15.468], [-0.378, 2.622, 15.134], [-0.016, 0.07, 15.328], [-4.134, 10.757, 15.481], [-3.636, 8.233, 15.298], [-3.374, 5.657, 15.279], [-2.985, 3.116, 15.405], [-6.781, 11.324, 15.369], [-6.19, 8.76, 15.381], [-5.841, 6.154, 15.321], [-5.572, 3.517, 15.431], [-8.415, 6.596, 15.424], [-8.066, 4.036, 15.168], [-1.472, 1.536, 13.236], [2.453, 8.19, 13.236], [-7.752, 10.237, 13.236], [-4.023, 2.047, 13.236], [-0.098, 8.702, 13.236], [0.294, 6.142, 13.236], [0.687, 3.583, 13.236], [-9.518, 5.63, 13.236], [-3.042, 11.773, 13.236], [-2.649, 9.213, 13.236], [-2.257, 6.654, 13.236], [-1.864, 4.095, 13.236], [-5.593, 12.285, 13.236], [-5.201, 9.725, 13.236], [-4.808, 7.166, 13.236], [-4.416, 4.607, 13.236], [-7.359, 7.678, 13.236], [-6.967, 5.119, 13.236], [-0.392, 2.559, 11.126], [0.0, 0.0, 11.126], [-6.672, 11.261, 11.126], [-2.944, 3.071, 11.126], [0.981, 9.725, 11.126], [1.374, 7.166, 11.126], [1.766, 4.607, 11.126], [-8.439, 6.654, 11.126], [-5.495, 3.583, 11.126], [-1.57, 10.237, 11.126], [-1.178, 7.678, 11.126], [-0.785, 5.119, 11.126], [-8.046, 4.095, 11.126], [-4.121, 10.749, 11.126], [-3.729, 8.19, 11.126], [-3.336, 5.63, 11.126], [-6.28, 8.702, 11.126], [-5.888, 6.142, 11.126], [0.687, 3.583, 8.961], [-9.518, 5.63, 8.961], [-5.593, 12.285, 8.961], [-1.864, 4.095, 8.961], [-1.472, 1.536, 8.961], [2.453, 8.19, 8.961], [-7.752, 10.237, 8.961], [-7.359, 7.678, 8.961], [-4.416, 4.607, 8.961], [-4.023, 2.047, 8.961], [-0.098, 8.702, 8.961], [0.294, 6.142, 8.961], [-6.967, 5.119, 8.961], [-3.042, 11.773, 8.961], [-2.649, 9.213, 8.961], [-2.257, 6.654, 8.961], [-5.201, 9.725, 8.961], [-4.808, 7.166, 8.961], [1.766, 4.607, 7.0], [-8.439, 6.654, 7.0], [-8.046, 4.095, 7.0], [-0.785, 5.119, 7.0], [-0.392, 2.559, 7.0], [0.0, 0.0, 7.0], [-6.672, 11.261, 7.0], [-6.28, 8.702, 7.0], [-3.336, 5.63, 7.0], [-2.944, 3.071, 7.0], [0.981, 9.725, 7.0], [1.374, 7.166, 7.0], [-5.888, 6.142, 7.0], [-5.495, 3.583, 7.0], [-1.57, 10.237, 7.0], [-1.178, 7.678, 7.0], [-4.121, 10.749, 7.0], [-3.729, 8.19, 7.0]]}, "structure_after_dft": {"cell_A": [[3.532, 9.213, 0.0], [-10.597, 4.607, 0.0], [0.0, 0.0, 27.494]], "symbols": ["Ge", "Ge", "S", "S", "Ge", "Ge", "S", "S", "Ge", "Ge", "S", "S", "Ge", "Ge", "S", "S", "Ge", "Ge", "S", "S", "Ge", "Ge", "S", "S", "Ge", "Ge", "S", "S", "V", "V", "V", "V", "V", "V", "V", "V", "V", "V", "V", "V", "V", "V", "V", "V", "V", "V", "V", "V", "V", "V", "V", "V", "V", "V", "V", "V", "V", "V", "V", "V", "V", "V", "V", "V", "V", "V", "V", "V", "V", "V", "V", "V", "V", "V", "V", "V", "V", "V", "V", "V", "V", "V", "V", "V", "V", "V", "V", "V", "V", "V", "V", "V", "V", "V", "V", "V", "V", "V", "V", "V", "V", "V", "V", "V", "V", "V", "V", "V", "V", "V", "V", "V", "V", "V", "V", "V", "V", "V"], "positions_A": [[-5.661, 12.711, 17.204], [-2.91, 14.578, 19.533], [-3.981, 12.724, 20.439], [-3.44, 14.2, 16.882], [-3.942, 17.145, 17.204], [-2.632, 19.651, 19.557], [-4.164, 17.774, 19.382], [-2.116, 19.439, 17.14], [-0.709, 13.742, 17.18], [0.136, 16.56, 19.367], [-0.823, 13.499, 19.371], [1.412, 15.849, 16.866], [-1.294, 16.595, 17.264], [1.037, 20.294, 19.732], [-0.666, 18.596, 20.302], [0.974, 20.342, 17.112], [2.32, 8.262, 17.137], [4.638, 9.642, 19.221], [2.443, 8.723, 19.389], [4.069, 10.802, 16.941], [2.394, 12.78, 17.384], [4.475, 14.671, 19.488], [2.801, 13.064, 19.54], [4.415, 14.743, 17.022], [3.161, 17.804, 17.041], [4.088, 19.551, 19.776], [2.755, 17.662, 19.215], [4.343, 20.297, 17.419], [1.017, 9.815, 15.417], [1.292, 7.059, 15.343], [1.862, 4.472, 15.274], [-1.513, 10.202, 15.314], [-1.206, 7.656, 15.057], [-0.764, 5.085, 15.402], [-0.386, 2.646, 15.097], [-0.021, 0.067, 15.244], [-4.125, 10.799, 15.448], [-3.636, 8.271, 15.256], [-3.379, 5.659, 15.237], [-3.026, 3.124, 15.371], [-6.816, 11.313, 15.332], [-6.188, 8.806, 15.328], [-5.822, 6.167, 15.285], [-5.556, 3.508, 15.375], [-8.421, 6.582, 15.364], [-8.033, 4.034, 15.119], [-1.472, 1.536, 13.184], [2.453, 8.19, 13.184], [-7.752, 10.237, 13.184], [-4.023, 2.047, 13.184], [-0.098, 8.702, 13.184], [0.294, 6.142, 13.184], [0.687, 3.583, 13.184], [-9.518, 5.63, 13.184], [-3.042, 11.773, 13.184], [-2.649, 9.213, 13.184], [-2.257, 6.654, 13.184], [-1.864, 4.095, 13.184], [-5.593, 12.285, 13.184], [-5.201, 9.725, 13.184], [-4.808, 7.166, 13.184], [-4.416, 4.607, 13.184], [-7.359, 7.678, 13.184], [-6.967, 5.119, 13.184], [-0.392, 2.559, 11.134], [0.0, 0.0, 11.134], [-6.672, 11.261, 11.134], [-2.944, 3.071, 11.134], [0.981, 9.725, 11.134], [1.374, 7.166, 11.134], [1.766, 4.607, 11.134], [-8.439, 6.654, 11.134], [-5.495, 3.583, 11.134], [-1.57, 10.237, 11.134], [-1.178, 7.678, 11.134], [-0.785, 5.119, 11.134], [-8.046, 4.095, 11.134], [-4.121, 10.749, 11.134], [-3.729, 8.19, 11.134], [-3.336, 5.63, 11.134], [-6.28, 8.702, 11.134], [-5.888, 6.142, 11.134], [0.687, 3.583, 9.035], [-9.518, 5.63, 9.035], [-5.593, 12.285, 9.035], [-1.864, 4.095, 9.035], [-1.472, 1.536, 9.035], [2.453, 8.19, 9.035], [-7.752, 10.237, 9.035], [-7.359, 7.678, 9.035], [-4.416, 4.607, 9.035], [-4.023, 2.047, 9.035], [-0.098, 8.702, 9.035], [0.294, 6.142, 9.035], [-6.967, 5.119, 9.035], [-3.042, 11.773, 9.035], [-2.649, 9.213, 9.035], [-2.257, 6.654, 9.035], [-5.201, 9.725, 9.035], [-4.808, 7.166, 9.035], [1.766, 4.607, 7.077], [-8.439, 6.654, 7.077], [-8.046, 4.095, 7.077], [-0.785, 5.119, 7.077], [-0.392, 2.559, 7.077], [0.0, 0.0, 7.077], [-6.672, 11.261, 7.077], [-6.28, 8.702, 7.077], [-3.336, 5.63, 7.077], [-2.944, 3.071, 7.077], [0.981, 9.725, 7.077], [1.374, 7.166, 7.077], [-5.888, 6.142, 7.077], [-5.495, 3.583, 7.077], [-1.57, 10.237, 7.077], [-1.178, 7.678, 7.077], [-4.121, 10.749, 7.077], [-3.729, 8.19, 7.077]]}}, {"contact_thickness": "6 planes", "contact_strains": [0.0118, -0.0005], "area_A2": 113.91, "weight": 0.5, "values": {"electron_barrier_eV": 1.399, "hole_barrier_eV": 1.001, "work_function_of_slab_underside_eV": 4.927, "vacuum_level_change_on_adding_sheet_eV": -0.036, "rigid_work_of_separation_J_per_m2": 5.376, "spacing_between_outer_planes_A": 1.707}, "largest_force_eV_per_A": 0.025, "structure_from_learned_potential": {"cell_A": [[3.532, 9.213, 0.0], [-10.597, 4.607, 0.0], [0.0, 0.0, 29.493]], "symbols": ["Ge", "Ge", "S", "S", "Ge", "Ge", "S", "S", "Ge", "Ge", "S", "S", "Ge", "Ge", "S", "S", "Ge", "Ge", "S", "S", "Ge", "Ge", "S", "S", "Ge", "Ge", "S", "S", "V", "V", "V", "V", "V", "V", "V", "V", "V", "V", "V", "V", "V", "V", "V", "V", "V", "V", "V", "V", "V", "V", "V", "V", "V", "V", "V", "V", "V", "V", "V", "V", "V", "V", "V", "V", "V", "V", "V", "V", "V", "V", "V", "V", "V", "V", "V", "V", "V", "V", "V", "V", "V", "V", "V", "V", "V", "V", "V", "V", "V", "V", "V", "V", "V", "V", "V", "V", "V", "V", "V", "V", "V", "V", "V", "V", "V", "V", "V", "V", "V", "V", "V", "V", "V", "V", "V", "V", "V", "V", "V", "V", "V", "V", "V", "V", "V", "V", "V", "V", "V", "V", "V", "V", "V", "V", "V", "V"], "positions_A": [[-10.262, 10.642, 19.391], [-9.519, 13.132, 21.691], [-10.738, 10.857, 21.574], [-7.969, 12.86, 18.952], [-10.63, 13.386, 19.422], [-8.912, 16.841, 21.648], [-10.526, 15.326, 22.493], [-8.886, 15.968, 19.238], [-7.517, 10.076, 19.438], [-5.232, 12.071, 21.446], [-7.126, 10.68, 21.518], [-4.999, 11.69, 19.076], [-5.985, 14.423, 19.591], [-5.456, 17.06, 21.872], [-7.141, 15.61, 22.46], [-5.86, 16.852, 19.302], [-4.38, 4.866, 19.696], [-2.023, 8.039, 21.985], [-3.702, 6.501, 22.238], [-2.301, 6.369, 19.008], [-2.584, 9.001, 19.61], [-1.732, 12.064, 21.792], [-3.469, 10.489, 21.845], [-1.332, 11.711, 19.235], [-3.403, 14.492, 19.466], [-1.938, 17.116, 21.831], [-3.643, 15.41, 21.648], [-1.8, 17.024, 19.203], [1.091, 9.793, 17.499], [1.355, 7.182, 17.411], [1.73, 4.6, 17.597], [-1.503, 10.154, 17.54], [-1.137, 7.618, 17.448], [-0.879, 5.063, 17.427], [-0.335, 2.578, 17.583], [0.093, 0.094, 17.245], [-3.985, 10.603, 17.395], [-3.706, 8.13, 17.55], [-3.422, 5.539, 17.294], [-3.089, 3.086, 17.588], [-6.642, 11.332, 17.481], [-6.337, 8.81, 17.422], [-5.865, 6.232, 17.509], [-5.621, 3.66, 17.411], [-8.326, 6.628, 17.474], [-8.029, 4.103, 17.484], [-1.472, 1.536, 15.355], [2.453, 8.19, 15.355], [-7.752, 10.237, 15.355], [-4.023, 2.047, 15.355], [-0.098, 8.702, 15.355], [0.294, 6.142, 15.355], [0.687, 3.583, 15.355], [-9.518, 5.63, 15.355], [-3.042, 11.773, 15.355], [-2.649, 9.213, 15.355], [-2.257, 6.654, 15.355], [-1.864, 4.095, 15.355], [-5.593, 12.285, 15.355], [-5.201, 9.725, 15.355], [-4.808, 7.166, 15.355], [-4.416, 4.607, 15.355], [-7.359, 7.678, 15.355], [-6.967, 5.119, 15.355], [-0.392, 2.559, 13.242], [0.0, 0.0, 13.242], [-6.672, 11.261, 13.242], [-2.944, 3.071, 13.242], [0.981, 9.725, 13.242], [1.374, 7.166, 13.242], [1.766, 4.607, 13.242], [-8.439, 6.654, 13.242], [-5.495, 3.583, 13.242], [-1.57, 10.237, 13.242], [-1.178, 7.678, 13.242], [-0.785, 5.119, 13.242], [-8.046, 4.095, 13.242], [-4.121, 10.749, 13.242], [-3.729, 8.19, 13.242], [-3.336, 5.63, 13.242], [-6.28, 8.702, 13.242], [-5.888, 6.142, 13.242], [0.687, 3.583, 11.122], [-9.518, 5.63, 11.122], [-5.593, 12.285, 11.122], [-1.864, 4.095, 11.122], [-1.472, 1.536, 11.122], [2.453, 8.19, 11.122], [-7.752, 10.237, 11.122], [-7.359, 7.678, 11.122], [-4.416, 4.607, 11.122], [-4.023, 2.047, 11.122], [-0.098, 8.702, 11.122], [0.294, 6.142, 11.122], [-6.967, 5.119, 11.122], [-3.042, 11.773, 11.122], [-2.649, 9.213, 11.122], [-2.257, 6.654, 11.122], [-5.201, 9.725, 11.122], [-4.808, 7.166, 11.122], [1.766, 4.607, 8.963], [-8.439, 6.654, 8.963], [-8.046, 4.095, 8.963], [-0.785, 5.119, 8.963], [-0.392, 2.559, 8.963], [0.0, 0.0, 8.963], [-6.672, 11.261, 8.963], [-6.28, 8.702, 8.963], [-3.336, 5.63, 8.963], [-2.944, 3.071, 8.963], [0.981, 9.725, 8.963], [1.374, 7.166, 8.963], [-5.888, 6.142, 8.963], [-5.495, 3.583, 8.963], [-1.57, 10.237, 8.963], [-1.178, 7.678, 8.963], [-4.121, 10.749, 8.963], [-3.729, 8.19, 8.963], [-7.752, 10.237, 7.0], [-7.359, 7.678, 7.0], [-6.967, 5.119, 7.0], [0.294, 6.142, 7.0], [0.687, 3.583, 7.0], [-9.518, 5.63, 7.0], [-5.593, 12.285, 7.0], [-5.201, 9.725, 7.0], [-2.257, 6.654, 7.0], [-1.864, 4.095, 7.0], [-1.472, 1.536, 7.0], [2.453, 8.19, 7.0], [-4.808, 7.166, 7.0], [-4.416, 4.607, 7.0], [-4.023, 2.047, 7.0], [-0.098, 8.702, 7.0], [-3.042, 11.773, 7.0], [-2.649, 9.213, 7.0]]}, "structure_after_dft": {"cell_A": [[3.532, 9.213, 0.0], [-10.597, 4.607, 0.0], [0.0, 0.0, 29.493]], "symbols": ["Ge", "Ge", "S", "S", "Ge", "Ge", "S", "S", "Ge", "Ge", "S", "S", "Ge", "Ge", "S", "S", "Ge", "Ge", "S", "S", "Ge", "Ge", "S", "S", "Ge", "Ge", "S", "S", "V", "V", "V", "V", "V", "V", "V", "V", "V", "V", "V", "V", "V", "V", "V", "V", "V", "V", "V", "V", "V", "V", "V", "V", "V", "V", "V", "V", "V", "V", "V", "V", "V", "V", "V", "V", "V", "V", "V", "V", "V", "V", "V", "V", "V", "V", "V", "V", "V", "V", "V", "V", "V", "V", "V", "V", "V", "V", "V", "V", "V", "V", "V", "V", "V", "V", "V", "V", "V", "V", "V", "V", "V", "V", "V", "V", "V", "V", "V", "V", "V", "V", "V", "V", "V", "V", "V", "V", "V", "V", "V", "V", "V", "V", "V", "V", "V", "V", "V", "V", "V", "V", "V", "V", "V", "V", "V", "V"], "positions_A": [[-10.256, 10.584, 19.291], [-10.482, 13.126, 22.02], [-10.778, 10.081, 21.362], [-8.002, 12.912, 18.9], [-10.577, 13.328, 19.442], [-9.115, 17.025, 21.515], [-10.664, 15.471, 22.568], [-8.936, 15.958, 19.18], [-7.532, 10.151, 19.323], [-5.442, 12.169, 21.475], [-7.234, 10.744, 21.446], [-4.98, 11.7, 19.114], [-5.932, 14.431, 19.538], [-5.749, 17.409, 21.781], [-7.354, 15.968, 22.496], [-5.912, 16.856, 19.238], [-4.207, 4.669, 19.56], [-2.425, 8.601, 21.758], [-3.672, 6.831, 22.248], [-2.373, 6.455, 18.954], [-2.709, 9.092, 19.347], [-1.904, 12.157, 22.056], [-3.521, 10.541, 22.438], [-1.502, 11.597, 19.211], [-3.296, 14.491, 19.375], [-2.152, 17.044, 21.681], [-3.536, 15.156, 21.498], [-1.831, 17.021, 19.088], [1.058, 9.757, 17.427], [1.356, 7.173, 17.342], [1.702, 4.563, 17.511], [-1.474, 10.145, 17.419], [-1.14, 7.652, 17.392], [-0.92, 5.042, 17.334], [-0.39, 2.571, 17.52], [0.07, 0.116, 17.192], [-3.998, 10.647, 17.372], [-3.758, 8.105, 17.385], [-3.418, 5.53, 17.216], [-3.112, 3.054, 17.495], [-6.57, 11.372, 17.411], [-6.377, 8.85, 17.352], [-5.859, 6.243, 17.396], [-5.603, 3.662, 17.377], [-8.34, 6.643, 17.423], [-8.029, 4.1, 17.48], [-1.472, 1.536, 15.28], [2.453, 8.19, 15.28], [-7.752, 10.237, 15.28], [-4.023, 2.047, 15.28], [-0.098, 8.702, 15.28], [0.294, 6.142, 15.28], [0.687, 3.583, 15.28], [-9.518, 5.63, 15.28], [-3.042, 11.773, 15.28], [-2.649, 9.213, 15.28], [-2.257, 6.654, 15.28], [-1.864, 4.095, 15.28], [-5.593, 12.285, 15.28], [-5.201, 9.725, 15.28], [-4.808, 7.166, 15.28], [-4.416, 4.607, 15.28], [-7.359, 7.678, 15.28], [-6.967, 5.119, 15.28], [-0.392, 2.559, 13.223], [0.0, 0.0, 13.223], [-6.672, 11.261, 13.223], [-2.944, 3.071, 13.223], [0.981, 9.725, 13.223], [1.374, 7.166, 13.223], [1.766, 4.607, 13.223], [-8.439, 6.654, 13.223], [-5.495, 3.583, 13.223], [-1.57, 10.237, 13.223], [-1.178, 7.678, 13.223], [-0.785, 5.119, 13.223], [-8.046, 4.095, 13.223], [-4.121, 10.749, 13.223], [-3.729, 8.19, 13.223], [-3.336, 5.63, 13.223], [-6.28, 8.702, 13.223], [-5.888, 6.142, 13.223], [0.687, 3.583, 11.146], [-9.518, 5.63, 11.146], [-5.593, 12.285, 11.146], [-1.864, 4.095, 11.146], [-1.472, 1.536, 11.146], [2.453, 8.19, 11.146], [-7.752, 10.237, 11.146], [-7.359, 7.678, 11.146], [-4.416, 4.607, 11.146], [-4.023, 2.047, 11.146], [-0.098, 8.702, 11.146], [0.294, 6.142, 11.146], [-6.967, 5.119, 11.146], [-3.042, 11.773, 11.146], [-2.649, 9.213, 11.146], [-2.257, 6.654, 11.146], [-5.201, 9.725, 11.146], [-4.808, 7.166, 11.146], [1.766, 4.607, 9.055], [-8.439, 6.654, 9.055], [-8.046, 4.095, 9.055], [-0.785, 5.119, 9.055], [-0.392, 2.559, 9.055], [0.0, 0.0, 9.055], [-6.672, 11.261, 9.055], [-6.28, 8.702, 9.055], [-3.336, 5.63, 9.055], [-2.944, 3.071, 9.055], [0.981, 9.725, 9.055], [1.374, 7.166, 9.055], [-5.888, 6.142, 9.055], [-5.495, 3.583, 9.055], [-1.57, 10.237, 9.055], [-1.178, 7.678, 9.055], [-4.121, 10.749, 9.055], [-3.729, 8.19, 9.055], [-7.752, 10.237, 7.095], [-7.359, 7.678, 7.095], [-6.967, 5.119, 7.095], [0.294, 6.142, 7.095], [0.687, 3.583, 7.095], [-9.518, 5.63, 7.095], [-5.593, 12.285, 7.095], [-5.201, 9.725, 7.095], [-2.257, 6.654, 7.095], [-1.864, 4.095, 7.095], [-1.472, 1.536, 7.095], [2.453, 8.19, 7.095], [-4.808, 7.166, 7.095], [-4.416, 4.607, 7.095], [-4.023, 2.047, 7.095], [-0.098, 8.702, 7.095], [-3.042, 11.773, 7.095], [-2.649, 9.213, 7.095]]}}], "notes_on_the_results": {"notes": ["in the first cell, the atoms of the sheet's lowest plane lie from 1.57 to 2.13 Å over the contact's top plane, and the barriers are means over places that differ by up to 0.51 eV", "a bond in the sheet has changed by over 10%, so the barriers only say where the free sheet's edges would lie"]}, "run_times": ["starting structure from the learned potential PET-MAD, 2 runs (118 to 136 atoms): 246 to 273 s each on 16 vCPUs (AMD EPYC).", "r²SCAN+rVV10 relaxation in our DFT code, 3 runs (118 to 136 atoms): 416 to 1,866 s each on 60 vCPUs (AMD EPYC).", "r²SCAN+rVV10 single point in our DFT code, 2 runs (118 to 136 atoms): 264 to 460 s each on 60 vCPUs (AMD EPYC, Intel Xeon).", "r²SCAN+rVV10 single points on the whole and its two parts in our DFT code, 2 runs (118 to 136 atoms): 273 to 594 s each on 60 vCPUs (AMD EPYC, Intel Xeon)."]}